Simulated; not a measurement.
{"formula": "PtGeO4", "space_group": "P2/m", "property": "band gap under pressure", "method": {"name": "r²SCAN, from cells of slightly less and more volume with the shape and atoms relaxed, at 0 K", "program": "dft", "known_error": "In our tests of r²SCAN on nine mostly stiff crystals without moments, the gap's dE/d ln V was on average 1.0 eV from the measured one and its dE/dP 7 meV per GPa, though a soft crystal's error per GPa can be many times that."}, "notes": ["The slopes leave out spin–orbit coupling, which can change them."], "caution": "The crystal's structure or ground state is in some doubt; see the notes after the results.", "values": {"gap_slope_with_pressure_meV_per_GPa": 52.8, "gap_slope_with_log_volume_eV": -12.7, "least_direct_gap_slope_with_log_volume_eV": -13.9, "hydrostatic_bulk_modulus_GPa": 241}, "structure": {"cell": {"a": 4.441, "b": 3.027, "c": 4.512, "beta": 90.16}, "sites": [["Pt", "1a", 0, 0, 0], ["Ge", "1h", 0.5, 0.5, 0.5], ["O", "2m", 0.3041, 0, 0.6741], ["O", "2n", 0.2172, 0.5, 0.1892]], "relaxed_in": "r²SCAN", "starting_structure": "a calculated one from the Open Quantum Materials Database"}, "ground_state": {"method": "r²SCAN", "program": "dft", "energy_above_hull_meV_per_atom": 41, "band_gap_eV": 0.39, "band_gap_with_spin_orbit_eV": 0.58, "magnetic_order": "none"}, "notes_on_the_results": {"notes": ["With 1% less and more volume (steps of 0.01 in ln V), and the shape and atoms relaxed, the pressure changes by +2.44 and −2.38 GPa, which is a bulk modulus of 241 GPa. Each 1% of volume changes a by 0.62%, b by 0.24% and c by 0.14%, and the angles too.", "The r²SCAN gap changes by +130 meV when squeezed and by −125 meV when stretched, so dE/d ln V is −12.73 eV and dE/dP is 52.8 meV per GPa.", "The least direct gap changes by +141 meV when squeezed and by −137 meV when stretched, so its dE/d ln V is −13.89 eV and its dE/dP is 57.6 meV per GPa.", "The remaining notes are on the crystal's structure and ground state.", "In r²SCAN, a gap as narrow as this crystal's is often half the real one, or less."]}, "run_times": {"this_property": ["r²SCAN relaxation in a fixed cell, 7 runs (6 atoms, 576 k-points): from 6 s (1 step) to 10 s (4 steps) on 16 vCPUs (AMD EPYC), summing to 57 s.", "r²SCAN single point with band energies, 3 runs (6 atoms, 350 k-points, bands at 130 k-points): 9 s each on 4 vCPUs (AMD EPYC), summing to 27 s.", "Together these used 17 vCPU-minutes."]}}